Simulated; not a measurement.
{"material": "P6₃/mmc Tl(0001) on Pm-3m TmAu(110)", "family": "joints between two conductors", "design": {"substrate": "TmAu", "film": "Tl", "fit": 1}, "method": "One abrupt interface between two stoichiometric slabs in vacuum, at 0 K, with the film strained to the substrate. Indices are on the axes of each space group's standard setting. Each crystal was relaxed beforehand in r²SCAN+rVV10 in VASP. The learned potential PET-MAD ranked its faces and endings, and with D3 chose the arrangement, and but for magnetic metals and some other magnets set the film's thinning and inner displacements and each slab's far face, which DFT holds as they are. r²SCAN+rVV10 in our DFT code (PAW, 480 eV, dipole correction) relaxed up to 6 Å on each side of the interface, and the same atoms of each slab alone, for up to three pairs of endings. The values are those of the pair with the highest work of separation less the cost of its two cuts, which is the potential's less what the bare slabs gain in DFT.", "check_against_measurements": {"summary": "The works were compared with published values for 30 pairs. The 6 pairs of solid elements, whose values rest on estimated surface energies, were 0.27 J/m² off (root mean square), but the 24 of a metal on a carbide, nitride or boride, mostly measured as liquid drops and then raised by 28% (the median by which the solid metals' calculated surface energies exceed their liquids' measured surface tensions), were 1.3 J/m² too high on average, and their differences hardly beat predicting none (1.15 against 1.26 J/m²). The work functions of 41 faces, nearly all of elements, were 0.31 eV off, and 0.11 eV too low on average. Works between other compounds, and the distance, are unchecked. About a fifth of the library was added after this comparison: most of its magnets, ordered alloys and semimetals, every crystal of over 24 atoms, and those with Pr, Nd or a noble gas.", "properties": {"work of separation": {"bar": "missed, with an error in a change of 1.18 J/m², against a bar of 0.45 and 1.44 for predicting no change", "least_change_taken_as_resolved": "1.45 J/m²"}, "contact potential": {"bar": "missed, with an error in a change of 0.41 eV, against a bar of 0.30 and 0.82 for predicting no change", "least_change_taken_as_resolved": "0.45 eV"}}}, "known_limit": "Where our DFT code holds a lanthanide's 4f shell in the core, it uses pslibrary's PAW files with an added f projector. That projector was set by agreement with VASP, so a repeat in VASP isn't wholly independent.", "warnings": ["The 4f electrons of Tm are held in the core, as for a trivalent atom, by pslibrary's PAW files with an added f projector that was set by agreement with VASP.", "Nothing tests how far the two crystals would react in time, or whether this interface could be grown. Other faces, endings or oxygen contents can give very different values."], "substrate": {"formula": "TmAu", "space_group": "Pm-3m", "lattice_lengths_A": [3.51, 3.51, 3.51], "face": "(110)", "cells_in_the_ending": 1, "outer_planes_before_relaxing": "TmAu, TmAu at 2.5 Å", "on_the_relaxed_bare_face": "each element's outermost atom lies at a depth of 0.0 Å for Tm and 0.2 Å for Au", "bare_work_function_eV": 3.63}, "film": {"formula": "Tl", "space_group": "P6_3/mmc", "lattice_lengths_A": [3.499, 3.499, 5.533], "face": "(0001)", "cells_in_the_ending": 1, "outer_planes_before_relaxing": "Tl, Tl at 2.8 Å", "note": "The lattice lengths are the unstrained crystal's, and the bare levels the strained film's.", "bare_work_function_eV": 3.66}, "fit": "10 cells of Tl(0001) on 6 of TmAu(110), with [1-100] along [1-11], in 104.5 Å² and 110 atoms; the film is strained by +0.3% and −1.7% in the plane and +1.0% along its normal", "values": {"work_of_separation_J_per_m2": 1.49, "shortest_distance_across_A": 2.97, "contact_potential_eV": 0.04}, "standard_errors": {}, "definitions": {"work_of_separation_J_per_m2": "The energy to part the interface into two relaxed slabs, with the film still strained.", "shortest_distance_across_A": "The shortest distance between an atom of the substrate and one of the film.", "contact_potential_eV": "The film's work function less the substrate's, on the bare faces that join."}, "search": ["the learned potential PET-MAD, with D3's dispersion, relaxed 32 placings, and has a work of separation of 1.44 J/m² for this one", "TmAu ends, before relaxing and in one cell of its face, in TmAu, TmAu at 2.5 Å", "Tl ends, before relaxing and in one cell of its face, in Tl, Tl at 2.8 Å", "the potential has no spin, and was given Y in place of Tm"], "other_endings": [], "bonding": "shortest distance across 2.97 Å (Tl–Au, the film's atom first); contacts within 1.17 times their covalent radii and 0.7 Å of both atoms' shortest: Tl–Au 5.7 per nm² at 2.97–3.23 Å, Tl–Tm 14.4 per nm² at 3.10–3.59 Å", "structure": {"cell_A": [[3.51, 4.963, 0.0], [-14.038, 9.927, 0.0], [0.0, 0.0, 38.4]], "symbols": "Tm Au Tm Au Tm Au Tm Au Tm Au Tm Au Tm Au Tm Au Tm Au Tm Au Tm Au Tm Au Tm Au Tm Au Tm Au Tm Au Tm Au Tm Au Tm Au Tm Au Tm Au Tm Au Tm Au Tm Au Tm Au Tm Au Tm Au Tm Au Tm Au Tm Au Tl Tl Tl Tl Tl Tl Tl Tl Tl Tl Tl Tl Tl Tl Tl Tl Tl Tl Tl Tl Tl Tl Tl Tl Tl Tl Tl Tl Tl Tl Tl Tl Tl Tl Tl Tl Tl Tl Tl Tl Tl Tl Tl Tl Tl Tl Tl Tl Tl Tl", "substrate_atoms": 60, "positions_from_the_learned_potential_A": [[-10.53, 9.93, 7.02], [-8.78, 12.41, 7.33], [-10.53, 12.4, 9.71], [-8.77, 9.92, 9.51], [-10.53, 9.93, 12.26], [-8.77, 12.41, 12.26], [-10.52, 12.45, 14.79], [-8.84, 9.93, 14.95], [-10.48, 9.96, 17.55], [-8.73, 12.41, 17.12], [-3.51, 9.93, 7.02], [-5.27, 7.44, 7.33], [-7.02, 7.44, 9.71], [-5.26, 4.96, 9.51], [-7.02, 4.96, 12.26], [-5.26, 7.44, 12.26], [-7.01, 7.48, 14.78], [-5.38, 4.94, 14.98], [-3.58, 9.9, 17.56], [-5.27, 7.38, 17.11], [-7.02, 9.93, 7.02], [-8.78, 7.44, 7.33], [-7.02, 12.4, 9.71], [-5.26, 9.92, 9.51], [-7.02, 9.93, 12.26], [-8.77, 7.44, 12.26], [-7.01, 12.37, 14.77], [-5.18, 9.92, 14.94], [-7.02, 9.93, 17.55], [-8.78, 7.47, 17.11], [-3.51, 4.96, 7.02], [-1.76, 7.44, 7.33], [-3.51, 7.44, 9.71], [-1.76, 4.96, 9.51], [-3.51, 4.96, 12.26], [-1.75, 7.44, 12.26], [-3.51, 7.38, 14.77], [-1.67, 4.96, 15.0], [-3.58, 4.9, 17.52], [-1.84, 7.41, 17.16], [3.51, 4.96, 7.02], [1.75, 2.48, 7.33], [-0.0, 2.48, 9.71], [-12.28, 9.92, 9.51], [0.0, 0.0, 12.26], [1.75, 2.48, 12.26], [0.01, 2.46, 14.77], [-12.19, 9.94, 14.97], [-13.96, 9.94, 17.54], [1.75, 2.54, 17.12], [-0.0, 4.96, 7.02], [-1.76, 2.48, 7.33], [-0.0, 7.44, 9.71], [1.75, 4.96, 9.51], [0.0, 4.96, 12.26], [-1.75, 2.48, 12.26], [-3.5, 2.51, 14.81], [1.7, 4.97, 15.0], [0.03, 5.02, 17.57], [-1.68, 2.5, 17.16], [-9.01, 6.43, 31.38], [-7.01, 6.27, 28.55], [-9.01, 6.43, 25.77], [-6.96, 6.52, 22.84], [-8.85, 6.66, 20.02], [-11.82, 8.41, 31.38], [-9.82, 8.26, 28.55], [-11.82, 8.41, 25.77], [-9.87, 8.33, 22.88], [-8.44, 13.23, 20.02], [-8.66, 9.9, 31.38], [-6.66, 9.75, 28.55], [-8.66, 9.9, 25.77], [-6.62, 9.91, 22.86], [-8.69, 9.95, 20.32], [-0.59, 0.47, 31.38], [-12.63, 10.24, 28.55], [-0.59, 0.47, 25.77], [-12.62, 10.29, 22.85], [2.58, 5.3, 20.46], [-11.47, 11.88, 31.38], [-9.47, 11.73, 28.55], [-11.47, 11.89, 25.77], [-9.52, 11.84, 22.88], [-11.67, 11.87, 20.0], [-3.39, 2.45, 31.38], [-1.4, 2.3, 28.55], [-3.4, 2.46, 25.77], [-1.41, 2.33, 23.05], [-3.24, 2.57, 19.9], [-0.24, 3.94, 31.38], [1.76, 3.79, 28.55], [-0.24, 3.95, 25.77], [1.72, 3.75, 23.07], [-0.39, 3.74, 20.4], [-6.2, 4.44, 31.38], [-4.2, 4.29, 28.55], [-6.2, 4.44, 25.77], [-3.98, 4.46, 22.94], [-5.68, 4.81, 20.36], [-3.04, 5.93, 31.38], [-1.05, 5.78, 28.55], [-3.05, 5.93, 25.77], [-0.95, 5.98, 22.88], [-2.71, 6.46, 20.12], [-5.85, 7.91, 31.38], [-3.85, 7.76, 28.55], [-5.85, 7.92, 25.77], [-3.79, 8.0, 22.86], [-5.62, 8.13, 20.01]], "relaxed_positions_A": [[-10.53, 9.93, 7.02], [-8.78, 12.41, 7.33], [-10.53, 12.4, 9.71], [-8.77, 9.92, 9.51], [-10.53, 9.93, 12.26], [-8.77, 12.41, 12.26], [-10.52, 12.41, 14.69], [-8.77, 9.93, 14.79], [-10.49, 9.94, 17.29], [-8.75, 12.39, 16.98], [-3.51, 9.93, 7.02], [-5.27, 7.44, 7.33], [-7.02, 7.44, 9.71], [-5.26, 4.96, 9.51], [-7.02, 4.96, 12.26], [-5.26, 7.44, 12.26], [-7.02, 7.45, 14.68], [-5.31, 4.94, 14.79], [-3.58, 9.91, 17.25], [-5.27, 7.37, 16.97], [-7.02, 9.93, 7.02], [-8.78, 7.44, 7.33], [-7.02, 12.4, 9.71], [-5.26, 9.92, 9.51], [-7.02, 9.93, 12.26], [-8.77, 7.44, 12.26], [-7.02, 12.41, 14.68], [-5.27, 9.92, 14.77], [-7.01, 9.93, 17.28], [-8.77, 7.48, 16.97], [-3.51, 4.96, 7.02], [-1.76, 7.44, 7.33], [-3.51, 7.44, 9.71], [-1.76, 4.96, 9.51], [-3.51, 4.96, 12.26], [-1.75, 7.44, 12.26], [-3.51, 7.41, 14.69], [-1.74, 4.96, 14.83], [-3.57, 4.88, 17.26], [-1.84, 7.42, 17.0], [3.51, 4.96, 7.02], [1.75, 2.48, 7.33], [-0.0, 2.48, 9.71], [-12.28, 9.92, 9.51], [0.0, 0.0, 12.26], [1.75, 2.48, 12.26], [0.01, 2.5, 14.69], [-12.25, 9.94, 14.78], [-13.96, 9.94, 17.24], [1.76, 2.56, 16.98], [-0.0, 4.96, 7.02], [-1.76, 2.48, 7.33], [-0.0, 7.44, 9.71], [1.75, 4.96, 9.51], [0.0, 4.96, 12.26], [-1.75, 2.48, 12.26], [-3.5, 2.49, 14.71], [1.77, 4.98, 14.8], [0.04, 5.05, 17.28], [-1.66, 2.51, 17.02], [-8.95, 6.57, 31.11], [-6.96, 6.42, 28.28], [-8.95, 6.57, 25.49], [-6.98, 6.46, 22.64], [-8.91, 6.6, 19.81], [-11.76, 8.55, 31.11], [-9.76, 8.4, 28.28], [-11.76, 8.55, 25.49], [-9.83, 8.35, 22.63], [-8.51, 13.33, 19.82], [-8.6, 10.04, 31.11], [-6.6, 9.89, 28.28], [-8.6, 10.04, 25.49], [-6.63, 9.89, 22.65], [-8.71, 9.96, 20.01], [-0.53, 0.61, 31.11], [-12.57, 10.39, 28.28], [-0.53, 0.61, 25.49], [-12.64, 10.3, 22.67], [2.56, 5.36, 20.14], [-11.41, 12.03, 31.11], [-9.41, 11.87, 28.28], [-11.41, 12.03, 25.49], [-9.46, 11.83, 22.64], [-11.68, 11.83, 19.83], [-3.34, 2.6, 31.11], [-1.34, 2.44, 28.28], [-3.34, 2.6, 25.49], [-1.39, 2.37, 22.77], [-3.32, 2.58, 19.73], [-0.18, 4.08, 31.11], [1.82, 3.93, 28.28], [-0.18, 4.09, 25.49], [1.77, 3.77, 22.79], [-0.36, 3.75, 20.06], [-6.14, 4.58, 31.11], [-4.15, 4.43, 28.28], [-6.15, 4.58, 25.49], [-4.08, 4.44, 22.74], [-5.78, 4.77, 20.07], [-2.99, 6.07, 31.11], [-0.99, 5.92, 28.28], [-2.99, 6.07, 25.49], [-0.94, 5.92, 22.66], [-2.78, 6.35, 19.9], [-5.79, 8.06, 31.11], [-3.8, 7.9, 28.28], [-5.8, 8.06, 25.49], [-3.8, 7.93, 22.66], [-5.64, 8.17, 19.81]], "largest_force_eV_per_A": 0.022}, "run_times": ["structure search with the learned potential PET-MAD and D3 (110 atoms): 129 s on 16 vCPUs (AMD EPYC).", "r²SCAN+rVV10 relaxation of a slab in our DFT code, 3 runs (50 to 110 atoms): 92 to 768 s each on 16 vCPUs (AMD EPYC, Intel Xeon).", "r²SCAN+rVV10 single point of a slab in our DFT code, 3 runs (50 to 110 atoms): 46 to 282 s each on 16 vCPUs (AMD EPYC)."]}